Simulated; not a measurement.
{"formula": "HgUBr6", "space_group": "P-1", "property": "refractive index and optical absorption", "method": {"name": "r²SCAN+U by independent particles, moved to HSE06's gap, without excitons, local fields, phonons or spin–orbit coupling", "program": "dft", "known_error": "We have no test on magnets, and in our tests on 54 other crystals with direct gaps over 1.2 eV, it missed the refractive index measured below the gap by 3% on average."}, "notes": ["Spin–orbit coupling, which is left out, splits a partly filled f shell, and may change the gap and this spectrum markedly.", "The onsets share the error of HSE06's gap. We have no test on such magnets, and in our tests on four magnetic dioxides of actinides HSE06 missed the measured gap by 0.3 eV on average.", "The remaining notes are on the crystal's structure and ground state.", "The ground state's moments on uranium are the spins alone, without the orbital moments that spin–orbit coupling brings. The real moments on uranium, and their order, may be quite different, or they may vanish.", "An order of f orbitals can distort a crystal far more here than it really does.", "In our tests on UO₂, CeO₂ and CeF₃, the gap in r²SCAN+U was about 1 to 3 eV too narrow (against the measured gaps in Chen and Kaltsoyannis, J. Phys. Chem. C 126, 11426, 2022; Lukens et al., Chemical Science, 2023; and Itoh et al., Journal of Luminescence, 2009).", "With spin–orbit coupling a gap in r²SCAN+U is usually too narrow, so it needn't be nearer the real one than the gap without.", "r²SCAN+U can choose the wrong magnetic order, or give one to a crystal that really has none."], "caution": "The crystal's structure or ground state is in some doubt; see the notes after the results.", "structure": {"cell": {"a": 6.785, "b": 7.021, "c": 7.371, "alpha": 93.69, "beta": 112.77, "gamma": 118.13}, "sites": [["Hg", "1a", 0, 0, 0], ["U", "1g", 0, 0.5, 0.5], ["Br", "2i", 0.17, 0.9342, 0.76], ["Br", "2i", 0.1796, 0.7383, 0.2596], ["Br", "2i", 0.4697, 0.5754, 0.743]], "relaxed_in": "r²SCAN+U (U = 1 eV on uranium)", "starting_structure": "a calculated one from the Alexandria database"}, "values": {"refractive_index_at_long_wavelengths": 2.05, "electronic_permittivity": 4.19, "refractive_index_at_589_nm": 2.15, "refractive_index_at_589_nm_by_polarisation": {"perpendicular to the ac plane": 2.07, "at 49° from a": 2.13, "at 27° from c": 2.25}, "birefringence_at_long_wavelengths": 0.14, "birefringence_at_589_nm": 0.174, "abbe_number": 12, "onset_of_direct_absorption_at_1_per_μm_eV": 2.89, "onset_above_band_gap_eV": 0.08, "onset_of_direct_absorption_at_10_per_μm_eV": 3.2, "direct_absorption_at_589_nm_per_μm": 0, "efficiency_of_an_ideal_solar_cell_0.5_μm_thick_by_direct_absorption_percent": 5.2}, "ground_state": {"method": "r²SCAN+U", "program": "dft", "energy_above_hull_meV_per_atom": 49, "magnetic_order": "antiferromagnetic", "kind_of_order_is_decided_in_this_method": false}, "notes_on_the_results": {"notes": ["Every transition is moved up by 1.03 eV, which makes the least direct gap 2.87 eV, as in HSE06. The band gap in HSE06 is 2.80 eV, and without phonons nothing is absorbed between the two.", "The transition across r²SCAN+U's least direct gap is forbidden or nearly so: its Kane energy 2|p|²/m is under 0.01 eV. The first transition at that point whose mean Kane energy is 1 eV or more lies 2.32 eV higher.", "Some polarisation reaches 1 per μm at 2.87 eV, and at 3.05 eV all of them do, a spread of 0.18 eV. The first polarisation lies at 46° from c and the last nearly perpendicular to the bc plane, 83° apart. In between, the strongest absorption falls back to 1.4 per μm, at 3.02 eV.", "Up to 10 eV, the mean ε₂, smoothed by 0.1 eV, has peaks of 3.3 at 4.7 eV, 4.7 at 6.6 eV and 4.3 at 8.6 eV.", "Sunlight (AM1.5G) offers 3.1 mA/cm² above the band gap of 2.80 eV, of which a film 500 nm thick on a mirror, with no reflection at its front, absorbs 2.3 by direct transitions. With only the radiative loss of a perfect absorber with that gap, a film's efficiency would be 5.2%.", "In a magnet one shift for all transitions is crude, and those within an ion's own shell, which colour many such crystals, are missing. With uranium, spin–orbit coupling could lower the edge by anything from almost nothing to about 1.2 eV, and no value from this spectrum is corrected for that. If p, d or f levels of Hg and uranium form a band edge, spin–orbit coupling mixes them, which can brighten a weak or forbidden transition, though not one that parity forbids, and can shrink the spread between polarisations. r²SCAN+U misplaces the f levels of uranium, so the transitions from or to them are unreliable.", "The remaining notes are on the crystal's structure and ground state.", "The crystal's relaxation began in space group R-3 with 8 atoms in the primitive cell, and didn't keep that symmetry.", "The magnetic order is undecided, since the orders that were compared may have ended in different structures or states.", "Against the structure on which the magnetic orders were first compared, the lowest one's relaxation strains the crystal by up to 6.1% and shifts atoms by up to 0.17 Å."]}, "run_times": {"this_property": ["HSE06 single point with band energies, 2 runs (16 atoms, 18 k-points, bands at 8 k-points, spin-polarised): 19 to 21 min each on 32 vCPUs (Intel Xeon).", "PBEsol+U single point, 2 runs (16 atoms, 6 k-points, spin-polarised): 12 s to 2.9 min each on 4 vCPUs (Intel Xeon).", "PBEsol+U search for the lowest filling of the orbitals (16 atoms, 6 k-points, spin-polarised, light settings): 4.7 min on 4 vCPUs (Intel Xeon).", "r²SCAN+U single point with independent-particle optics, 2 runs (16 atoms, 80 k-points, spin-polarised): 4.1 min (1 k-point for the optics, 56 empty bands) and 23 min (117 empty bands, k·p interpolation between the k-points) on 16 vCPUs (Intel Xeon).", "Together these used 29 vCPU-hours."]}}